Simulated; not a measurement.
{"formula": "Zn2Sn2AsP3", "space_group": "C2", "property": "band gap", "method": {"name": "HSE06, without phonons or spin–orbit coupling, but for the values that name the coupling", "program": "dft", "known_error": "In our tests on 150 semiconductors to which it gave 1 to 4 eV, HSE06 missed the measured gap by 0.3 eV on average, and was up to about 1 eV too narrow in ionic ones."}, "notes": ["The change that spin–orbit coupling makes to the gap is from HSE06 made self-consistent with it."], "values": {"band_gap_eV": 1.4, "gap_type": "direct", "valence_top_at": "Γ", "conduction_bottom_at": "Γ", "least_direct_gap_eV": 1.4, "band_gap_with_spin_orbit_eV": 1.36, "least_direct_gap_with_spin_orbit_eV": 1.36}, "structure": {"cell": {"a": 12.779, "b": 5.695, "c": 5.709, "beta": 116.54}, "sites": [["Zn", "4c", 0.1292, 0, 0.8696], ["Sn", "4c", 0.1258, 0.5119, 0.3793], ["As", "2a", 0, 0.2292, 0], ["P", "2b", 0, 0.7795, 0.5], ["P", "4c", 0.2501, 0.258, 0.7694]], "relaxed_in": "r²SCAN", "starting_structure": "a calculated one from the Open Quantum Materials Database"}, "ground_state": {"method": "r²SCAN", "program": "dft", "energy_above_hull_meV_per_atom": 3, "band_gap_eV": 1.0, "band_gap_with_spin_orbit_eV": 0.96, "magnetic_order": "none"}, "run_times": {"this_property": ["HSE06 single point with band energies (8 atoms, 75 k-points, bands at 3 k-points): 50 s on 16 vCPUs (AMD EPYC).", "HSE06 single point (8 atoms, 16 k-points): 52 s on 16 vCPUs (AMD EPYC).", "HSE06+SOC single point (8 atoms, 16 k-points): 46 s on 16 vCPUs (AMD EPYC).", "Together these used 39 vCPU-minutes."]}}